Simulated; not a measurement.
{"formula": "HgZn3Te4", "space_group": "Pmn2_1", "property": "point defect", "of": {"defect": "F on Te's site", "site": ["Te", "2a", 0, 0.8155, 0.8617]}, "method": {"name": "HSE06 supercell at one k-point, with the atoms held where r²SCAN+rVV10 left them after a search in PBEsol, and corrected for its size", "program": "VASP 6.6.1, with our DFT code for the band gap and the permittivities, and pydefect 0.10.1 for the correction", "known_error": "Twenty donors' levels were 0.13 eV from measured ones on average, but the eight deeper than 0.1 eV were 0.3 off and the worst 1.2."}, "notes": ["Charges from +1 to −1 were calculated, in a supercell of 48 atoms whose images lie 10.4 Å apart. There, at one mean-value k-point, away from Γ, VASP relaxed 14 defect structures with PBEsol, and then, with r²SCAN+rVV10, the best at each charge that the defect held. A relaxation stops, often at its first step in the second functional, once it is predicted to gain under 4 meV more in the first or 8 meV in the second, and that gain is counted. One that runs out of steps may have up to 50 meV left. The size correction (after Kumagai and Oba) uses a static permittivity of 11.6 to 12.3 by axis. Of three sites it is on the one that is lowest at a charge of +1, by 0.00 and 0.44 eV in PBEsol. Its other charges were started only there, and on another site its levels may differ.", "Only the nearest neighbours are listed, so longer bonds may be left out.", "The remaining notes are on the crystal's structure and ground state.", "Without spin–orbit coupling, a narrow gap in r²SCAN+rVV10 of a compound of Sb, Te, Hg or Tl can be too wide as well as too narrow.", "With spin–orbit coupling a gap in r²SCAN+rVV10 is usually too narrow, so it needn't be nearer the real one than the gap without."], "caution": "Some of these results are doubtful; see the notes after them.", "values": {"host_band_gap_eV": 1.64, "stable_charges": [1, -1], "transition_levels": [{"charges": "+1/-1", "above_valence_band_eV": 0.85, "below_conduction_band_eV": 0.79}]}, "structure": {"cell": {"a": 8.719, "b": 7.549, "c": 7.193}, "sites": [["Hg", "2a", 0, 0.1658, 0], ["Zn", "2a", 0, 0.8273, 0.4953], ["Zn", "4b", 0.2496, 0.335, 0.4935], ["Te", "2a", 0, 0.1617, 0.3906], ["Te", "2a", 0, 0.8155, 0.8617], ["Te", "4b", 0.2388, 0.6594, 0.3604]], "relaxed_in": "r²SCAN+rVV10", "starting_structure": "a calculated one from the Alexandria database"}, "ground_state": {"method": "r²SCAN+rVV10", "program": "our DFT code", "energy_above_hull_meV_per_atom": 9, "magnetic_order": "none"}, "notes_on_the_results": {"notes": ["VASP then ran HSE06 on two of the defect's structures and on the perfect cell, with the atoms held. Those are the states that were stable in r²SCAN or might become so, and the hybrid hasn't tested any other charge. The valence-band top is the perfect cell's highest level, moved by r²SCAN's step from its k-point to the true top, and the gap of 1.6 eV is HSE06's by our DFT code. These values leave out spin–orbit coupling, which narrows the ground state's gap by 0.25 eV.", "As the Fermi level rises through the gap, the defect's charge goes from +1 to −1. (+1/−1) lies 0.85 eV above the valence-band top and 0.79 eV below the conduction-band bottom. It takes more than one electron at once (negative U), and there the charge 0 lies 0.78 eV higher by a hydrogen-like estimate.", "Counting from the valence-band top, the study from r²SCAN+rVV10's energies, in the same gap, has (+1/−1) unsettled at 0.62 eV.", "At a charge of +1, it has 2 Zn at 2.00 Å, where Te had 3 Zn at 2.64 Å and 1 Hg at 2.83 Å (of which 1 Hg is now 3.87 Å away and 1 Zn is now 3.88 Å away), and lies 0.8 Å off the site. At a charge of −1, it has 2 Zn at 2.01 Å and 1 Hg at 2.85 Å, where Te had 3 Zn at 2.64 Å and 1 Hg at 2.83 Å (of which 1 Zn is now 3.69 Å away), and lies 1.2 Å off the site, and one Hg atom has moved 1.7 Å towards the defect's site."]}, "run_times": {"this_property": ["Our DFT code, r²SCAN single point, 2 runs (16 atoms): 12 s (24 k-points) and 52 s (96 k-points) on 4 vCPUs.", "Our DFT code, r²SCAN single point with band energies (16 atoms, 24 k-points, bands at 54 k-points): 18 s on 16 vCPUs (AMD EPYC).", "Our DFT code, r²SCAN single point with band energies, 2 runs (16 atoms): 21 s (54 k-points, bands at 4 k-points) and 34 s (24 k-points, bands at 9 k-points) on 4 vCPUs.", "Our DFT code, HSE06 single point with band energies (16 atoms, 36 k-points, bands at 2 k-points): 2.8 min on 32 vCPUs (AMD EPYC).", "Our DFT code, r²SCAN DFPT Γ-point phonons, permittivity and Born charges with their ground state (16 atoms, 48 k-points, 180-point k-mesh for the density and further k-points of its own for the field's response): 13 min on 16 vCPUs (Intel Xeon).", "pydefect, finite-size charge corrections, 18 runs: 2 to 4 s each on 4 vCPUs (AMD EPYC), summing to 52 s.", "Its runs, timed or not, include those on the perfect crystal, and the semilocal search for the defect's structures."]}}